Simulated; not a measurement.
{"material": "amorphous Ge₀.₆Mg₀.₄O₁.₃₇N₀.₁₅ on GaN", "family": "amorphous insulators on GaN and silicon carbide", "design": {"channel": "GaN", "host": "Ge", "guest": "Mg", "share": 0.4, "nitrogen": 0.1}, "what": "one cell of amorphous Ge₀.₆Mg₀.₄O₁.₃₇N₀.₁₅", "formula": "Mg19Ge29N8O65", "method": "Quenched from the melt with the learned potential PET-MAD, which also gave the vibrations, and relaxed with its cell in r²SCAN (our DFT code). The gap with vibrations is from one snapshot, so its difference from the gap at rest is noisy. A gap is at Γ. It passes over one filled level for every 20 anions, and up to as many empty ones that are spread over fewer than ten atoms. The optical permittivity is from r²SCAN in VASP.", "check_against_measurements": {"summary": "Barriers for holes were compared with 18 photoemission values from three groups, mostly of simple oxides on GaN. A change of insulator within one group's values was 0.63 eV off, against 1.03 eV for predicting no change, but among the metal oxides alone it was hardly better than predicting no change. Barriers for electrons failed the same check (1.6 eV off, no better than no change), and oxynitrides, the interface's own dipole and the other properties are unchecked.", "properties": {"barrier for holes": {"bar": "missed, with an error in a change of 0.63 eV, where 0.5 was allowed and predicting no change gives 1.03", "least_change_taken_as_resolved": "0.65 eV"}}, "failed": {"barrier for electrons": "an error in a change of 1.63 eV, against a bar of 0.50 and 1.60 for predicting no change"}}, "known_limit": "Against 12 measured cases on GaN and SiC, ten of this method's conduction edges were within about 0.8 eV, as often high as low. MgO's was about 3 eV too low, and that of an oxide of Al and Ti 1.5 eV too high. So a change in the barrier for electrons between insulators was no better than predicting none.", "caveats": ["By our own rule, a cell is partly crystallised if its cations' strongest Bragg peak is over half a perfect crystal's. Glassy ones have 0.15 to 0.4 of it, and some lie between.", "The hybrid's gaps of these glasses can miss those of real films by about 2 eV either way. Silica's is 9.9 eV against a measured 8.9 (Afanas'ev and Stesmans, 2000), and MgO's barriers on GaN are 2.3 eV for holes and 0.1 for electrons, against a measured 1.2 and 2.8 (Supardan and colleagues, 2019)."], "quench_ps": 14.7, "partly_crystallised": false, "density_g_cm3": 3.8, "optical_permittivity_zz": 2.96, "gap_ev": {"r2scan": 3.095, "hse06": 4.18, "dielectric_dependent_pbe0": 5.788, "dielectric_dependent_pbe0_with_vibrations": 5.53}, "cations": {"Ge": {"anions_around": 4.138, "median_bond_angstrom": 1.775}, "Mg": {"anions_around": 4.421, "median_bond_angstrom": 2.01}}, "largest_force_left_ev_angstrom": 0.041, "structure_from_learned_potential": {"lattice_angstrom": [[11.757, 0.0, 0.0], [0.0, 11.757, 0.0], [0.0, 0.0, 11.757]], "sites_fractional": [["O", 0.0848, 0.7578, 0.4783], ["O", 0.8478, 0.0423, 0.05], ["O", 0.092, 0.2531, 0.3347], ["O", 0.8061, 0.0282, 0.5291], ["Ge", 0.1076, 0.4448, 0.705], ["O", 0.2623, 0.8918, 0.0234], ["Ge", 0.5542, 0.8593, 0.7394], ["O", 0.8147, 0.3686, 0.4962], ["Ge", 0.5874, 0.5406, 0.6239], ["N", 0.4697, 0.0121, 0.1952], ["O", 0.4183, 0.3707, 0.4845], ["O", 0.9365, 0.4603, 0.9701], ["Mg", 0.0488, 0.8322, 0.3334], ["O", 0.9022, 0.5845, 0.5149], ["Ge", 0.9322, 0.97, 0.1457], ["O", 0.456, 0.0224, 0.4512], ["Ge", 0.5358, 0.1129, 0.8828], ["Ge", 0.152, 0.7941, 0.0729], ["Ge", 0.8162, 0.692, 0.5741], ["Ge", 0.3589, 0.1122, 0.2261], ["Mg", 0.4686, 0.3767, 0.3062], ["O", 0.72, 0.4041, 0.1003], ["Mg", 0.3056, 0.8817, 0.8469], ["Ge", 0.8895, 0.3188, 0.6162], ["O", 0.3017, 0.5958, 0.1178], ["Ge", 0.5524, 0.7281, 0.2147], ["Mg", 0.4228, 0.1913, 0.4752], ["O", 0.1184, 0.443, 0.1358], ["Ge", 0.6689, 0.337, 0.4807], ["O", 0.2906, 0.2089, 0.8759], ["O", 0.885, 0.969, 0.8311], ["Ge", 0.5208, 0.9646, 0.3295], ["O", 0.672, 0.9436, 0.7583], ["O", 0.5301, 0.583, 0.1959], ["O", 0.6686, 0.9857, 0.3417], ["O", 0.4002, 0.2237, 0.3139], ["Mg", 0.7749, 0.3382, 0.2436], ["Ge", 0.6545, 0.3023, 0.7427], ["N", 0.2719, 0.1822, 0.1175], ["O", 0.9258, 0.7029, 0.308], ["O", 0.0745, 0.5431, 0.3808], ["O", 0.4849, 0.5563, 0.9576], ["Mg", 0.1312, 0.2613, 0.5015], ["Ge", 0.0343, 0.9691, 0.8018], ["N", 0.5094, 0.8028, 0.3432], ["O", 0.0803, 0.2642, 0.9865], ["O", 0.4897, 0.2223, 0.9798], ["O", 0.4687, 0.5568, 0.7131], ["O", 0.1482, 0.7515, 0.2155], ["O", 0.7143, 0.6194, 0.0068], ["O", 0.3179, 0.7083, 0.8343], ["Ge", 0.4177, 0.5114, 0.0859], ["Mg", 0.4059, 0.9126, 0.5625], ["O", 0.9285, 0.2977, 0.1644], ["O", 0.0284, 0.0839, 0.1828], ["O", 0.6327, 0.1888, 0.4773], ["N", 0.8921, 0.9124, 0.2771], ["O", 0.1573, 0.5009, 0.8324], ["N", 0.5597, 0.744, 0.8408], ["Mg", 0.7767, 0.471, 0.9533], ["Mg", 0.1522, 0.6743, 0.8107], ["Ge", 0.8037, 0.7947, 0.3126], ["Mg", 0.2065, 0.3186, 0.229], ["N", 0.6153, 0.3897, 0.6181], ["Mg", 0.7124, 0.5541, 0.1692], ["O", 0.0693, 0.9886, 0.4284], ["Ge", 0.1444, 0.2233, 0.8589], ["O", 0.7083, 0.6256, 0.659], ["O", 0.1204, 0.2873, 0.7312], ["N", 0.7409, 0.7586, 0.4517], ["O", 0.111, 0.6003, 0.6524], ["O", 0.7061, 0.7237, 0.2188], ["O", 0.8355, 0.4941, 0.2791], ["O", 0.5434, 0.8152, 0.5875], ["Mg", 0.815, 0.9408, 0.6704], ["O", 0.5522, 0.189, 0.7532], ["Ge", 0.0052, 0.3743, 0.0618], ["Ge", 0.215, 0.0255, 0.4372], ["Ge", 0.741, 0.0957, 0.4141], ["Mg", 0.1899, 0.5253, 0.9968], ["O", 0.475, 0.3836, 0.138], ["O", 0.2841, 0.4418, 0.3159], ["O", 0.0445, 0.9066, 0.0587], ["Ge", 0.7723, 0.9876, 0.9331], ["Mg", 0.4284, 0.9205, 0.0614], ["O", 0.6776, 0.1017, 0.9303], ["Ge", 0.128, 0.6223, 0.5057], ["O", 0.7376, 0.8537, 0.9846], ["O", 0.0135, 0.9984, 0.6593], ["Ge", 0.9231, 0.5662, 0.3681], ["O", 0.2554, 0.1535, 0.5027], ["O", 0.2506, 0.9159, 0.5323], ["O", 0.5501, 0.597, 0.488], ["Ge", 0.9706, 0.195, 0.2702], ["Mg", 0.1516, 0.0564, 0.0616], ["O", 0.4533, 0.997, 0.918], ["Ge", 0.6434, 0.7409, 0.9699], ["O", 0.532, 0.7864, 0.0767], ["N", 0.8304, 0.1849, 0.3281], ["Mg", 0.9619, 0.0702, 0.5207], ["O", 0.124, 0.6846, 0.979], ["O", 0.1833, 0.4087, 0.5594], ["Mg", 0.1899, 0.5765, 0.2429], ["O", 0.6327, 0.3792, 0.3444], ["Ge", 0.3447, 0.2621, 0.0066], ["O", 0.9842, 0.2247, 0.5566], ["O", 0.3165, 0.4082, 0.9983], ["O", 0.1087, 0.0729, 0.8819], ["Ge", 0.589, 0.7407, 0.4651], ["O", 0.8885, 0.7927, 0.6492], ["Ge", 0.4466, 0.6372, 0.837], ["Ge", 0.2997, 0.4543, 0.4671], ["O", 0.1327, 0.8549, 0.7841], ["O", 0.9582, 0.432, 0.6837], ["O", 0.2764, 0.6032, 0.4782], ["Mg", 0.5953, 0.3412, 0.0229], ["O", 0.2529, 0.023, 0.2928], ["O", 0.4163, 0.9138, 0.7243], ["O", 0.7919, 0.2485, 0.7073], ["O", 0.6631, 0.3779, 0.8689], ["Mg", 0.1012, 0.8706, 0.5945]]}, "structure_after_r2scan": {"lattice_angstrom": [[12.012, 0.029, 0.269], [0.029, 11.749, -0.136], [0.269, -0.136, 11.527]], "sites_fractional": [["O", 0.0742, 0.757, 0.4943], ["O", 0.8511, 0.0294, 0.0688], ["O", 0.0926, 0.26, 0.3251], ["O", 0.8114, 0.0263, 0.5278], ["Ge", 0.1045, 0.432, 0.7083], ["O", 0.2685, 0.8848, 0.0327], ["Ge", 0.5204, 0.8835, 0.7659], ["O", 0.8214, 0.372, 0.4914], ["Ge", 0.5786, 0.5408, 0.6196], ["N", 0.482, 0.0135, 0.1914], ["O", 0.4116, 0.381, 0.4833], ["O", 0.9358, 0.4595, 0.9645], ["Mg", 0.0426, 0.8242, 0.345], ["O", 0.8919, 0.5937, 0.5252], ["Ge", 0.9416, 0.9684, 0.1623], ["O", 0.4584, 0.0348, 0.4538], ["Ge", 0.5664, 0.1019, 0.8655], ["Ge", 0.1578, 0.7863, 0.0851], ["Ge", 0.798, 0.6976, 0.5857], ["Ge", 0.3768, 0.1206, 0.2172], ["Mg", 0.4779, 0.3799, 0.3078], ["O", 0.7223, 0.4048, 0.0941], ["Mg", 0.2737, 0.8663, 0.8534], ["Ge", 0.8906, 0.3145, 0.6093], ["O", 0.306, 0.5899, 0.122], ["Ge", 0.5595, 0.7319, 0.22], ["Mg", 0.4117, 0.2001, 0.4773], ["O", 0.119, 0.449, 0.1298], ["Ge", 0.6795, 0.3343, 0.4751], ["O", 0.2937, 0.2011, 0.8621], ["O", 0.8827, 0.9852, 0.8252], ["Ge", 0.5277, 0.9723, 0.3302], ["O", 0.6324, 0.9799, 0.7508], ["O", 0.5343, 0.5874, 0.1988], ["O", 0.6734, 0.9855, 0.3412], ["O", 0.4161, 0.226, 0.3128], ["Mg", 0.7774, 0.3403, 0.2348], ["Ge", 0.6541, 0.3097, 0.7348], ["N", 0.288, 0.1827, 0.1105], ["O", 0.9207, 0.7027, 0.315], ["O", 0.0597, 0.5391, 0.3858], ["O", 0.4868, 0.5681, 0.9583], ["Mg", 0.1274, 0.2564, 0.492], ["Ge", 0.0303, 0.9687, 0.7967], ["N", 0.5123, 0.8122, 0.349], ["O", 0.092, 0.2678, 0.9895], ["O", 0.4988, 0.2108, 0.9699], ["O", 0.4616, 0.5512, 0.715], ["O", 0.1512, 0.7452, 0.2292], ["O", 0.7136, 0.6232, 0.9975], ["O", 0.3083, 0.6994, 0.8356], ["Ge", 0.425, 0.5108, 0.0861], ["Mg", 0.4029, 0.9266, 0.5664], ["O", 0.9324, 0.3061, 0.1617], ["O", 0.0302, 0.0879, 0.185], ["O", 0.6468, 0.1875, 0.4801], ["N", 0.8932, 0.9135, 0.2948], ["O", 0.1576, 0.4895, 0.8348], ["N", 0.5456, 0.7533, 0.8422], ["Mg", 0.7789, 0.4713, 0.9451], ["Mg", 0.1437, 0.6612, 0.8147], ["Ge", 0.801, 0.7967, 0.3211], ["Mg", 0.2047, 0.3215, 0.2111], ["N", 0.6132, 0.3913, 0.6099], ["Mg", 0.7122, 0.5561, 0.1667], ["O", 0.0778, 0.9852, 0.4124], ["Ge", 0.1485, 0.2117, 0.8586], ["O", 0.6928, 0.622, 0.6653], ["O", 0.1159, 0.276, 0.7322], ["N", 0.7312, 0.7617, 0.4603], ["O", 0.0998, 0.5906, 0.6603], ["O", 0.7107, 0.7278, 0.2203], ["O", 0.8281, 0.4986, 0.2802], ["O", 0.5313, 0.8303, 0.5994], ["Mg", 0.7814, 0.9505, 0.6735], ["O", 0.5605, 0.1943, 0.7468], ["Ge", 0.0094, 0.3814, 0.0548], ["Ge", 0.2186, 0.0209, 0.42], ["Ge", 0.7505, 0.0934, 0.4118], ["Mg", 0.2067, 0.5203, 0.9949], ["O", 0.4842, 0.387, 0.1372], ["O", 0.2757, 0.4354, 0.3127], ["O", 0.057, 0.9017, 0.0787], ["Ge", 0.7834, 0.9918, 0.9464], ["Mg", 0.4363, 0.9164, 0.0574], ["O", 0.6954, 0.1092, 0.9351], ["Ge", 0.1092, 0.6174, 0.5122], ["O", 0.7341, 0.855, 0.9546], ["O", 0.0367, 0.9953, 0.6512], ["Ge", 0.9119, 0.566, 0.3744], ["O", 0.2503, 0.1499, 0.4909], ["O", 0.2608, 0.9099, 0.5071], ["O", 0.5426, 0.6066, 0.4889], ["Ge", 0.9708, 0.2055, 0.2679], ["Mg", 0.1761, 0.0404, 0.1074], ["O", 0.4857, 0.9831, 0.9095], ["Ge", 0.6398, 0.7414, 0.9613], ["O", 0.5415, 0.7904, 0.0818], ["N", 0.8307, 0.1859, 0.3192], ["Mg", 0.9674, 0.0546, 0.5195], ["O", 0.1302, 0.6785, 0.9877], ["O", 0.1793, 0.4, 0.5598], ["Mg", 0.1892, 0.5731, 0.2494], ["O", 0.6377, 0.3762, 0.3415], ["Ge", 0.3559, 0.2545, 0.9883], ["O", 0.9816, 0.215, 0.5461], ["O", 0.332, 0.4028, 0.9929], ["O", 0.1102, 0.0642, 0.8787], ["Ge", 0.5809, 0.7522, 0.476], ["O", 0.8497, 0.8015, 0.6721], ["Ge", 0.4412, 0.6408, 0.837], ["Ge", 0.2899, 0.4547, 0.4644], ["O", 0.12, 0.844, 0.7865], ["O", 0.9594, 0.4225, 0.683], ["O", 0.2556, 0.6018, 0.4733], ["Mg", 0.602, 0.332, 0.021], ["O", 0.2594, 0.0298, 0.2711], ["O", 0.3811, 0.9167, 0.7336], ["O", 0.7886, 0.2499, 0.6998], ["O", 0.6629, 0.3831, 0.8653], ["Mg", 0.1296, 0.8668, 0.5994]]}, "run_times": ["r²SCAN and HSE06 on the channel's crystal in our DFT code (4 atoms): 11 s on 16 vCPUs (Intel Xeon).", "melt, quench and vibrations of the glass with PET-MAD, 6 runs (121 atoms): 3,193 to 3,471 s each on 4 vCPUs (AMD EPYC).", "r²SCAN relaxation of the glass in our DFT code, 6 runs (121 atoms): 292 to 993 s each on 16 vCPUs (AMD EPYC, Intel Xeon).", "levels of the glass in our DFT code, once with HSE06 and twice with dielectric-dependent PBE0, 6 runs (121 atoms): 410 to 2,894 s each on 16 vCPUs (AMD EPYC, Intel Xeon).", "melt and quench of the insulator on the channel with PET-MAD, 10 runs (303 atoms): 1,592 to 7,774 s each on 16 vCPUs (AMD EPYC).", "r²SCAN relaxation of the stack in our DFT code, 10 runs (393 atoms): 361 to 806 s each on 16 vCPUs (AMD EPYC, Intel Xeon)."]}